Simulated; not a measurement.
{"formula": "Zr3SbS8", "space_group": "R-3m", "property": "orbital make-up of the electronic states", "method": {"name": "r²SCAN+rVV10, with Löwdin's projections of the states", "program": "our DFT code", "known_error": "In our tests on 61 crystals, our DFT code and VASP agreed within 0.05 eV on a centre and 1 point on a share nine times in ten, but another choice of orbitals often changes a share by 10 to 60% of itself, and typically moves a centre by 0.1 eV, or by 0.3 for an early metal's d and 0.7 for a metal's p."}, "notes": ["Our DFT code projects the states on free atoms' orbitals, made orthogonal by Löwdin's method, and our own script averages over energy, so counts and shares are approximate.", "A shell's centre is the mean energy of the middle 80% of its filled states, over all its element's atoms, and its marks are the means around their 10% and 90% points. Its count includes its share of the bonds, so a formally empty shell has one too.", "Energies are from the Fermi level, and states are counted down to −17 eV. A shell may have gaps between its marks, so its centre is a mean and needn't be a level. Weight in a distant band can pull a mark far out, and the centre too.", "Densities of states are of both spins, and are converged to about 5%, except beside narrow peaks and in dips. Those at the Fermi level are averaged over about 0.1 eV, so beside a steep edge they take in its tail.", "The rest of the states lies in shells that aren't named, such as most elements' outer s, or in no orbital, as between the atoms. Most metals' empty p shells aren't projected on, so their neighbours' counts and shares take in part of that weight.", "These states are calculated without spin–orbit coupling, which would split Sb 5p."], "values": {"filled_shells": {"Zr 4d": {"electrons_per_atom": 2.6, "centre_eV": null, "lower_mark_eV": null, "upper_mark_eV": -1.7}, "Sb 5s": {"electrons_per_atom": 1.6, "centre_eV": -9.44, "lower_mark_eV": -14.3, "upper_mark_eV": -1.5}, "Sb 5p": {"electrons_per_atom": 2.3, "centre_eV": null, "lower_mark_eV": null, "upper_mark_eV": -3.4}, "S 3p": {"electrons_per_atom": 4.6, "centre_eV": -2.78, "lower_mark_eV": -4.7, "upper_mark_eV": -1.3}}, "states_at_the_fermi_level_per_eV_per_atom": 0.15, "mean_states_per_eV_per_atom_in_ranges_from_the_fermi_level": {"−1.5 to 0 eV": 0.38, "−0.3 to 0 eV": 0.11, "0 to 0.3 eV": 0.26, "0 to 1.5 eV": 0.18}, "shares_at_the_fermi_level_percent": {"S 3p": 46, "Zr 4d": 30, "Sb 5s": 20, "Sb 5p": 1, "the rest": 3}, "states_at_the_fermi_level_per_eV_per_atom_of_its_element": {"Zr 4d": 0.18, "Sb 5s": 0.37, "Sb 5p": 0.027, "S 3p": 0.1}}, "structure": {"cell": {"a": 7.419, "c": 17.821}, "sites": [["Zr", "9d", 0.5, 0, 0.5], ["Sb", "3b", 0, 0, 0.5], ["S", "6c", 0, 0, 0.2468], ["S", "18h", 0.1656, 0.8344, 0.086]], "relaxed_in": "r²SCAN+rVV10", "starting_structure": "a calculated one from the Alexandria database"}, "ground_state": {"method": "r²SCAN+rVV10", "program": "our DFT code", "energy_above_hull_meV_per_atom": 57, "magnetic_order": "none"}, "notes_on_the_results": {"notes": ["Part of Zr 4d lies far down, among the s bands, which pull its lower mark down to −10.7 eV, and can pull its centre too, which comes out at −3.82 eV, so neither is given as a value.", "Part of Sb 5p lies far down, among the s bands, which pull its lower mark down to −13.0 eV, and can pull its centre too, which comes out at −6.40 eV, so neither is given as a value.", "Within 1.5 eV of the Fermi level the density of states, per eV and atom and averaged over about 0.1 eV, is highest (0.99) at −1.45 eV. Unaveraged, it is under 0.002, as in a gap or a very light band, from about +0.38 to +0.83 eV.", "The remaining notes are on the crystal's structure and ground state.", "The crystal's relaxation began in space group C2/m with 12 atoms in the primitive cell, and ended within 0.03 Å of the higher symmetry of space group R-3m.", "The ground state's Fermi level lies about 0.4 eV below a gap of about 0.5 eV, with 1 hole between them for every 12 atoms."]}, "run_times": {"this_property": ["Our DFT code, r²SCAN+rVV10 single point with density of states (12 atoms, 6×6×6 k-mesh, 11×11×11 k-mesh for the density of states): 57 s on 16 vCPUs (Intel Xeon)."]}}